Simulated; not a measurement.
{"property": "binding energies and charge levels of a defect pair", "host": "Hf₀.₅Zr₀.₅O₂ in hafnia's polar orthorhombic form, with Hf and Zr in alternate (001) planes", "formula": "HfZrO4", "space_group": "Pc", "defect": "Y on a site of Hf next to Y on a site of Zr", "symbol": "Y_Hf–Y_Zr", "method": "The defects' values and the gaps are calculated by DFT, and not measured. The main ones are the hybrid HSE06's, with PBE0's and r²SCAN's beside them where those were obtained. The program is the DFT code, a plane-wave PAW code, at 420 eV, with one mean-value k-point in each supercell. In every functional the cell is held at r²SCAN's lattice, and the host's sites and the distances between them are r²SCAN's. At each charge r²SCAN relaxed many starts in the small cell (sites, bonds made or broken, spins and random moves), and the best of those in the main cell. HSE06 then relaxed the best few at the charges that might be stable, with further starts where a carrier might settle on one atom. PBE0, whose gap is wider, relaxed HSE06's lowest states again. Charged cells have Kumagai and Oba's correction (Phys. Rev. B 89, 195205), by our own code, with the static permittivity. Band edges are the perfect crystal's in the same functional, a hybrid's from a coarse mesh plus r²SCAN's change to a fine one, and they aren't shifted to the measured gap. As a check of the size, r²SCAN's lowest structures were relaxed again in the large cell. There is no spin–orbit coupling, dispersion term or vibrational energy. Each run's spin is collinear and fixed. Open shells with no net spin were tried only on dangling bonds in a covalent crystal, or where some moments had turned over by themselves. Holes on separate anions were mostly tried only with parallel spins, so their net spin is undecided.", "known_error": "Against 60 measured levels of pairs, most of them in Si and none a deep one in an oxide, this method's HSE06 missed by 0.09 eV on average and by at most 0.42, so close levels or spins may be in the wrong order, and 14 of the 60 came out metastable or at or beyond a band's edge. Against 18 measured binding energies HSE06 missed by 0.21 eV on average and by at most 0.74, nearly always binding too strongly. Other functionals' values weren't checked against measurements. Levels in wide-gap oxides and nitrides are probably less sure, since they move with the share of exact exchange. The large cell moved about 95% of r²SCAN's levels and bindings by 0.09 eV or less, though it tends to move a layered host's further. Searching 61 defects again, with three times the random moves, found a lower state in HSE06 for 5 of them, by 0.2 to 0.5 eV, and at 7 of 183 stable charges.", "definitions": "The two parts are nearest neighbours of their kinds of site, and an interstitial lies beside its partner or on an atom beside it. A binding energy is the separate parts' energy less the pair's, so it's positive where they attract. At a fixed charge the parts share it in the cheapest way that their counted states allow, which may leave a hole (h⁺) or an electron (e⁻) to the crystal. At a given Fermi level each has its own stable charge, and electrons come and go at that level. A neutral defect is the lowest of its neutral state and its charged ones with their carriers given to the crystal, at the band's edge or self-trapped. Each charge has the lowest sites, shape and spin that were found for it, so a level may join states on unlike sites. Levels are thermodynamic. Stable charges, structures and unlabelled values are HSE06's. A level at or just beyond an edge is of a localised state, and may lie inside the real gap, above all where HSE06's is too narrow. Another functional's values are for the same charges, from its own valence band, and may lie outside its own gap. They're left out where no such state was obtained in it, or its lowest isn't counted. A state isn't counted if a carrier has over 30% of its weight spread on the far half of the atoms, so shallow, hydrogen-like levels are missing, and such a donor or acceptor shows as charged across the gap. Nor is one in which the host breaks down at an extreme charge, by joining its anions with more holes than the parts bring or by further atoms leaving their sites, though most that have a milder charge's shape do count, as do most pairs with v_O at +2. Such states weren't searched in full. A state's energy is its cell's less the perfect cell's, with its electrons exchanged at the valence band's top and no reservoir for its atoms. Its nearest atoms are in Å from its middle. An atom's moment is the spin in its share of the cell, which can be a neighbour's dangling bond's. A small v is a vacancy.", "notes_with_values_in_HSE06_unless_they_name_another_method": ["At charges of +5 and above the search is much less sure in this polar host. In HSE06, like defects in polar HfO₂ and Hf₀.₅Zr₀.₅O₂ differed there by up to 2 eV.", "Some of these results are doubtful; see the notes after them."], "band_gap_eV": {"HSE06": 5.58, "PBE0": 6.35, "r2SCAN": 4.47}, "binding_energies": {"at_fixed_charge": [{"reaction": "Y_Hf(+1) + Y_Zr(+1) → Y_Hf–Y_Zr(+2)", "doubt": "Undecided, since in HSE06 it would move by -0.4 eV with the rearranged states that aren't counted.", "binding_eV": {"HSE06": 0.62, "PBE0": 0.63, "r2SCAN": 0.11, "r2SCAN_in_the_large_cell": 0.0}}, {"reaction": "Y_Hf(+1) + Y_Zr(0) → Y_Hf–Y_Zr(+1)", "doubt": "Undecided, since in HSE06 it would move by -0.6 eV with the rearranged states that aren't counted.", "binding_eV": {"HSE06": 0.62, "PBE0": 0.62, "r2SCAN": 0.07, "r2SCAN_in_the_large_cell": 0.01}}, {"reaction": "Y_Hf(0) + Y_Zr(0) → Y_Hf–Y_Zr(0)", "doubt": "Undecided, since in HSE06 it would move by -0.5 eV with the rearranged states that aren't counted.", "binding_eV": {"HSE06": 0.53, "PBE0": 0.53, "r2SCAN": -0.07, "r2SCAN_in_the_large_cell": -0.1}}, {"reaction": "Y_Hf(-1) + Y_Zr(-1) → Y_Hf–Y_Zr(-2)", "binding_eV": {"HSE06": -0.12, "PBE0": -0.12, "r2SCAN": -0.12, "r2SCAN_in_the_large_cell": -0.13}}], "by_fermi_level_in_HSE06": [{"fermi_level": "the host's own trapped hole's", "reaction": "Y_Hf(+1) + Y_Zr(+1) → Y_Hf–Y_Zr(+2)", "doubt": "Undecided, since in HSE06 it would move by -0.4 eV with the rearranged states that aren't counted.", "binding_eV": {"HSE06": 0.62}}, {"fermi_level": "mid-gap", "reaction": "Y_Hf(-1) + Y_Zr(-1) → Y_Hf–Y_Zr(-2)", "binding_eV": {"HSE06": -0.12}}, {"fermi_level": "the conduction band's bottom", "reaction": "Y_Hf(-1) + Y_Zr(-1) → Y_Hf–Y_Zr(-2)", "binding_eV": {"HSE06": -0.12}}], "between_neutral_defects_in_HSE06": {"binding_eV": {"HSE06": 0.53}, "with_their_carriers_in_the_crystal": []}}, "stable_charges_in_HSE06": [2, 1, 0, -2], "charge_transition_levels": [{"transition": "(+2/+1)", "above_valence_band_eV": {"HSE06": 0.43, "PBE0": 0.82, "r2SCAN": -0.1, "r2SCAN_in_the_large_cell": -0.12}, "below_conduction_band_in_HSE06_eV": 5.15}, {"transition": "(+1/0)", "above_valence_band_eV": {"HSE06": 0.56, "PBE0": 0.93, "r2SCAN": -0.01, "r2SCAN_in_the_large_cell": -0.01}, "below_conduction_band_in_HSE06_eV": 5.03}, {"transition": "(0/-2)", "above_valence_band_eV": {"HSE06": 0.92, "PBE0": 1.3, "r2SCAN": 0.06, "r2SCAN_in_the_large_cell": 0.05}, "below_conduction_band_in_HSE06_eV": 4.67}], "levels_of_metastable_charges_between": [{"transition": "(0/-1)", "above_valence_band_eV": {"HSE06": 1.12, "r2SCAN": -0.01}, "below_conduction_band_in_HSE06_eV": 4.46}, {"transition": "(-1/-2)", "above_valence_band_eV": {"HSE06": 0.71, "r2SCAN": 0.13}, "below_conduction_band_in_HSE06_eV": 4.87}], "parts_alone": {"Y_Hf": {"stable_charges_in_HSE06": [1, 0, -1], "charge_transition_levels": [{"transition": "(+1/0)", "above_valence_band_eV": {"HSE06": 0.47, "PBE0": 0.84, "r2SCAN": -0.15, "r2SCAN_in_the_large_cell": -0.12}, "below_conduction_band_in_HSE06_eV": 5.11}, {"transition": "(0/-1)", "above_valence_band_eV": {"HSE06": 0.6, "PBE0": 0.98, "r2SCAN": 0.04, "r2SCAN_in_the_large_cell": 0.05}, "below_conduction_band_in_HSE06_eV": 4.98}]}, "Y_Zr": {"stable_charges_in_HSE06": [1, 0, -1], "charge_transition_levels": [{"transition": "(+1/0)", "above_valence_band_eV": {"HSE06": 0.42, "PBE0": 0.8, "r2SCAN": -0.14, "r2SCAN_in_the_large_cell": -0.11}, "below_conduction_band_in_HSE06_eV": 5.16}, {"transition": "(0/-1)", "above_valence_band_eV": {"HSE06": 0.58, "PBE0": 0.96, "r2SCAN": 0.02, "r2SCAN_in_the_large_cell": 0.03}, "below_conduction_band_in_HSE06_eV": 5.0}]}}, "states": [{"method": "HSE06", "charge": 2, "stable_for_fermi_levels_eV": [0.0, 0.43], "net_spin_μB": 2, "structure": "One Y lies on a 7-fold site of Hf, with 7 O at 2.21 to 2.37 Å. One Y lies on a 7-fold site of Zr, with 8 O at 2.15 to 2.83 Å. Those two atoms are 3.83 Å apart. Of the host's other atoms, these have drawn together: O–O from 2.73 to 1.44 Å. Of the host's other atoms, these have drawn apart: O–Zr from 2.16 to 3.25 Å. Its largest moments, in μB, are 0.77 on O, 0.68 on O and 0.24 on O.", "energy_eV": {"HSE06": 12209.691}, "of_which_Kumagai_Oba_correction_eV": 0.045, "nearest_atoms": ["Y 1.41 -0.01 1.29", "Y -1.41 0.01 -1.29", "O -0.54 1.74 -2.23", "O 0.30 1.61 0.30", "O -0.10 -1.21 0.01", "O 3.24 1.03 0.49", "O -0.02 -1.15 2.63", "O 2.05 1.00 3.22", "O -2.58 -1.44 -2.60", "O -3.25 1.07 -2.14", "O 2.58 -1.48 -0.04", "O 0.16 -1.08 -2.61", "O -2.75 -1.38 0.06", "O -2.26 1.15 0.61", "O 2.74 -1.46 2.63", "O 0.51 -3.57 0.41", "O -4.57 1.63 0.53", "O 1.12 -3.89 2.83"], "next_state_found": {"method": "HSE06", "higher_by_eV": {"HSE06": 0.19}, "net_spin_μB": 2, "structure": "One Y lies on a 7-fold site of Hf, with 8 O at 2.23 to 3.02 Å. One Y lies on a 7-fold site of Zr, with 8 O at 2.17 to 2.83 Å. Those two atoms are 3.83 Å apart. Of the host's other atoms, these have drawn together: O–O from 2.73 to 1.45 Å. Of the host's other atoms, these have drawn apart: O–Zr from 2.16 to 3.18 Å. Its largest moments, in μB, are 0.74 on O, 0.54 on O and 0.40 on O."}}, {"method": "HSE06", "charge": 1, "stable_for_fermi_levels_eV": [0.43, 0.56], "net_spin_μB": 1, "structure": "One Y lies on a 7-fold site of Hf, with 7 O at 2.21 to 2.38 Å. One Y lies on a 7-fold site of Zr, with 8 O at 2.15 to 2.88 Å. Those two atoms are 3.85 Å apart. Of the host's other atoms, these have drawn together: O–O from 2.73 to 1.45 Å. Of the host's other atoms, these have drawn apart: O–Zr from 2.16 to 3.19 Å. Its largest moments, in μB, are 0.58 on O and 0.35 on O.", "energy_eV": {"HSE06": 12210.121}, "of_which_Kumagai_Oba_correction_eV": -0.037, "nearest_atoms": ["Y 1.42 -0.01 1.30", "Y -1.42 0.01 -1.30", "O -0.54 1.74 -2.22", "O -0.10 -1.15 0.01", "O 0.32 1.63 0.32", "O 3.25 1.04 0.49", "O 0.00 -1.15 2.63", "O 2.05 1.00 3.23", "O -2.59 -1.43 -2.61", "O -3.25 1.07 -2.15", "O 2.60 -1.46 -0.03", "O 0.17 -1.10 -2.59", "O -2.73 -1.41 0.04", "O -2.27 1.15 0.60", "O 2.75 -1.46 2.63", "O -4.54 1.61 0.53", "O 1.14 -3.95 2.93"], "next_state_found": {"method": "HSE06", "higher_by_eV": {"HSE06": 0.18}, "net_spin_μB": 1, "structure": "One Y lies on a 7-fold site of Hf, with 7 O at 2.24 to 2.29 Å. One Y lies on a 7-fold site of Zr, with 8 O at 2.16 to 3.06 Å. Those two atoms are 3.95 Å apart. Of the host's other atoms, these have drawn together: O–O from 2.73 to 1.45 Å. Of the host's other atoms, these have drawn apart: O–Zr from 2.16 to 3.17 Å. Its largest moments, in μB, are 0.73 on O and 0.18 on O."}}, {"method": "HSE06", "charge": 0, "stable_for_fermi_levels_eV": [0.56, 0.92], "net_spin_μB": 0, "structure": "One Y lies on a 7-fold site of Hf, with 7 O at 2.17 to 2.37 Å. One Y lies on a 7-fold site of Zr, with 8 O at 2.15 to 3.03 Å. Those two atoms are 3.85 Å apart. Of the host's other atoms, these have drawn together: O–O from 2.73 to 1.45 Å. Of the host's other atoms, these have drawn apart: O–Zr from 2.16 to 3.18 Å.", "energy_eV": {"HSE06": 12210.678}, "of_which_Kumagai_Oba_correction_eV": 0, "nearest_atoms": ["Y 1.44 -0.02 1.27", "Y -1.44 0.02 -1.27", "O -0.55 1.75 -2.19", "O 0.47 1.70 0.36", "O -0.09 -1.16 -0.01", "O 3.28 1.03 0.47", "O -0.01 -1.14 2.61", "O -2.11 1.02 0.64", "O 2.05 0.98 3.22", "O -3.28 1.06 -2.13", "O 2.61 -1.47 -0.05", "O -2.59 -1.43 -2.62", "O -2.75 -1.43 0.02", "O 0.17 -1.10 -2.61", "O 2.76 -1.46 2.62", "O 1.13 -3.94 2.91"], "next_state_found": {"method": "HSE06", "higher_by_eV": {"HSE06": 0.16}, "net_spin_μB": 0, "structure": "One O lies between the sites, with 1 O at 1.44 Å, 1 Zr at 2.09 Å, 1 Hf at 2.21 Å and 1 Y at 2.99 Å. One Y lies on a 7-fold site of Zr, with 8 O at 2.16 to 3.01 Å. One Y lies on a 7-fold site of Hf, with 8 O at 2.12 to 3.02 Å. A 4-fold site of O is empty, 1.17 Å from the O, 5.77 Å from the Y and 2.32 Å from the Y. Of the host's other atoms, these have drawn together: Zr–O from 3.23 to 2.42 Å."}}, {"method": "HSE06", "charge": -1, "stable_for_fermi_levels_eV": null, "net_spin_μB": 1, "structure": "One Y lies on a 7-fold site of Hf, with 7 O at 2.20 to 2.33 Å. One Y lies on a 7-fold site of Zr, with 8 O at 2.15 to 2.98 Å. Those two atoms are 3.85 Å apart. Its largest moments, in μB, are 0.66 on O and 0.26 on O.", "energy_eV": {"HSE06": 12211.803}, "of_which_Kumagai_Oba_correction_eV": 0.16}, {"method": "HSE06", "charge": -2, "stable_for_fermi_levels_eV": [0.92, 5.58], "net_spin_μB": 0, "structure": "One Y lies on a 7-fold site of Hf, with 7 O at 2.17 to 2.36 Å. One Y lies on a 7-fold site of Zr, with 7 O at 2.17 to 2.33 Å. Those two atoms are 3.85 Å apart.", "energy_eV": {"HSE06": 12212.512}, "of_which_Kumagai_Oba_correction_eV": 0.434, "nearest_atoms": ["Y 1.45 0.00 -1.27", "Y -1.45 0.00 1.27", "O -0.52 1.75 0.39", "O 0.54 1.77 -2.14", "O 0.09 -1.17 0.00", "O -0.03 -1.08 2.60", "O 3.29 1.04 -2.09", "O 2.06 1.00 0.67", "O -3.31 1.03 0.46", "O -2.09 1.02 3.21", "O 2.60 -1.46 -2.60", "O -2.62 -1.46 -0.07", "O -2.76 -1.42 2.58", "O 2.79 -1.42 0.02", "O -0.17 -1.09 -2.60"], "next_state_found": {"method": "HSE06", "higher_by_eV": {"HSE06": 0.03}, "net_spin_μB": 0, "structure": "One Y lies on a 7-fold site of Hf, with 7 O at 2.17 to 2.36 Å. One Y lies on a 7-fold site of Zr, with 7 O at 2.16 to 2.35 Å. Those two atoms are 3.51 Å apart."}}, {"method": "HSE06", "charge": -3, "stable_for_fermi_levels_eV": null, "net_spin_μB": 1, "structure": "One Y lies on a 7-fold site of Hf, with 8 O at 2.16 to 2.64 Å. One Y lies on a 7-fold site of Zr, with 7 O at 2.18 to 2.35 Å. Those two atoms are 3.75 Å apart. Its largest moments, in μB, are 0.30 on Zr.", "energy_eV": {"HSE06": 12218.211}, "of_which_Kumagai_Oba_correction_eV": 0.78}, {"method": "HSE06", "charge": -4, "stable_for_fermi_levels_eV": null, "net_spin_μB": 0, "structure": "One Y lies on a 7-fold site of Hf, with 8 O at 2.17 to 2.44 Å. One Y lies on a 7-fold site of Zr, with 7 O at 2.19 to 2.39 Å. Those two atoms are 3.73 Å apart.", "energy_eV": {"HSE06": 12223.734}, "of_which_Kumagai_Oba_correction_eV": 1.252}, {"method": "HSE06", "charge": -5, "stable_for_fermi_levels_eV": null, "net_spin_μB": 1, "structure": "One Y lies on a 7-fold site of Hf, with 8 O at 2.16 to 3.06 Å. One Y lies on a 7-fold site of Zr, with 7 O at 2.17 to 2.34 Å. Those two atoms are 3.82 Å apart. Of the host's other atoms, these have drawn together: Zr–Zr from 3.76 to 3.07 Å, Hf–O from 3.28 to 2.48 Å and O–Zr from 3.45 to 2.84 Å. Its largest moments, in μB, are 0.32 on Zr and 0.26 on Zr.", "energy_eV": {"HSE06": 12229.632}, "of_which_Kumagai_Oba_correction_eV": 1.886}, {"method": "HSE06", "charge": -6, "stable_for_fermi_levels_eV": null, "net_spin_μB": 0, "structure": "One Y lies on a 7-fold site of Hf, with 8 O at 2.17 to 3.02 Å. One Y lies on a 7-fold site of Zr, with 7 O at 2.18 to 2.32 Å. Those two atoms are 3.81 Å apart. Of the host's other atoms, these have drawn together: Zr–Zr from 3.76 to 3.04 Å, Hf–O from 3.28 to 2.43 Å, O–Zr from 3.45 to 2.59 Å and O–Hf from 3.28 to 2.52 Å. Of the host's other atoms, these have drawn apart: Zr–O from 2.26 to 3.00 Å.", "energy_eV": {"HSE06": 12235.039}, "of_which_Kumagai_Oba_correction_eV": 2.551}, {"method": "HSE06", "charge": -7, "stable_for_fermi_levels_eV": null, "net_spin_μB": 1, "structure": "One Y lies on a 7-fold site of Hf, with 8 O at 2.17 to 2.48 Å. One Y lies on a 7-fold site of Zr, with 7 O at 2.17 to 2.39 Å. Those two atoms are 3.56 Å apart. Of the host's other atoms, these have drawn together: Hf–O from 3.28 to 2.29 Å, Zr–Zr from 3.76 to 3.02 Å and O–Zr from 3.45 to 2.65 Å. Its largest moments, in μB, are 0.39 on Zr.", "energy_eV": {"HSE06": 12241.069}, "of_which_Kumagai_Oba_correction_eV": 3.561}, {"method": "HSE06", "charge": -8, "stable_for_fermi_levels_eV": null, "net_spin_μB": 0, "structure": "One Y lies on a 7-fold site of Hf, with 8 O at 2.18 to 2.46 Å. One Y lies on a 7-fold site of Zr, with 7 O at 2.17 to 2.41 Å. Those two atoms are 3.56 Å apart. Of the host's other atoms, these have drawn together: Hf–O from 3.28 to 2.28 Å, O–Zr from 3.45 to 2.89 Å, Zr–Zr from 3.76 to 2.95 Å and O–Zr from 3.45 to 2.54 Å. Of the host's other atoms, these have drawn apart: O–Zr from 2.15 to 2.86 Å and Zr–O from 2.26 to 3.00 Å.", "energy_eV": {"HSE06": 12247.115}, "of_which_Kumagai_Oba_correction_eV": 4.371}], "search": {"charges_tried": [-8, -7, -6, -5, -4, -3, -2, -1, 0, 1, 2], "r2SCAN_relaxations_in_the_small_cell": 659, "r2SCAN_relaxations_in_the_main_cell": 62, "HSE06_relaxations": 55}, "host_crystal": {"lattice": "relaxed in r²SCAN", "primitive_cell_Å": ["0.0000 5.0513 0.0000", "-0.0078 0.0000 5.0786", "5.2656 0.0000 -0.0080"], "atoms_Å": ["Hf 0.1747 1.1744 0.0010", "Zr 5.1052 3.8692 2.5347", "Zr 2.4724 1.1821 2.5387", "Hf 2.8075 3.8769 -0.0031", "O 0.6838 2.1651 1.8207", "O 4.5383 2.8609 4.3656", "O 1.9054 2.1904 4.3696", "O 3.3166 2.8862 1.8166", "O 1.2180 4.8622 3.8199", "O 4.0558 0.1906 1.2611", "O 1.4230 4.8608 1.2651", "O 3.8508 0.1891 3.8159"], "static_permittivity_in_r2SCAN_xx_yy_zz": [20.5, 25.8, 24.5], "supercells": {"small": {"atoms": 96, "nearest_image_Å": 10.5}, "main": {"atoms": 144, "nearest_image_Å": 12.5, "matrix": [[-2, 1, -1], [1, -2, -1], [-1, -2, 1]], "k_point": [0.188, 0.187, -0.25]}, "large": {"atoms": 312, "nearest_image_Å": 16}}}, "notes_on_the_results": {"notes_with_values_in_HSE06_unless_they_name_another_method": ["Y_Hf–Y_Zr(+2) has more bonds between the host's anions than at -2, so its further holes may be held by the rearranged host as much as by the defect.", "Y_Hf–Y_Zr(+1) has more bonds between the host's anions than at -2, so its further holes may be held by the rearranged host as much as by the defect.", "Y_Hf–Y_Zr(+2) has a state in which atoms of the host have joined or left their sites to take the further holes, which isn't counted. It would lie under the less positive charges for a Fermi level below 0.93 eV. The state that is given lies 0.91 eV above it.", "As the cell gives it, Y_Hf would also take the charge -5 within 0.5 eV of the conduction band. That isn't counted, as those electrons may be the host's own, and so may those of any level as near to that band.", "Y_Hf(+1) has a state in which atoms of the host have joined or left their sites to take the further holes, which isn't counted. It would lie under the less positive charges for a Fermi level below 0.85 eV. The state that is given lies 0.62 eV above it.", "Y_Hf(+2) has a state in which atoms of the host have joined or left their sites to take the further holes, which isn't counted. It would lie under the less positive charges for a Fermi level below 0.67 eV.", "Y_Zr(+1) has a state in which atoms of the host have joined or left their sites to take the further holes, which isn't counted. It would lie under the less positive charges for a Fermi level below 0.84 eV. The state that is given lies 0.67 eV above it.", "Y_Zr(+2) has a state in which atoms of the host have joined or left their sites to take the further holes, which isn't counted. It would lie under the less positive charges for a Fermi level below 0.69 eV.", "In HSE06 the host traps a hole by itself, 0.34 eV from the band's edge, so a further one that a defect holds no more than 0.05 eV deeper isn't counted."]}, "run_times": ["search of many r²SCAN relaxations, four at a time, in the small cell, 13 runs (96 atoms): 1,451 to 6,647 s each on 16 vCPUs (AMD EPYC, Intel Xeon).", "r²SCAN relaxation, in the main cell, 63 runs: 43 to 877 s each on 8 vCPUs (AMD EPYC, Intel Xeon).", "HSE06 band edges, in the primitive cell (12 atoms): 27 s on 32 vCPUs (AMD EPYC).", "r²SCAN band edges, in the primitive cell, 2 runs (12 atoms): 9 to 48 s each on 32 vCPUs (AMD EPYC).", "HSE06 relaxation, in the main cell, 56 runs: 6 to 33 s each on one H100.", "r²SCAN relaxation, in the large cell: 78 s on 32 vCPUs (AMD EPYC).", "r²SCAN relaxation, in the large cell, 6 runs: 7 to 20 s each on one H100.", "PBE0 relaxation, in the main cell, 7 runs: 6 to 18 s each on one H100.", "PBE0 band edges, in the primitive cell (12 atoms): 24 s on 32 vCPUs (AMD EPYC)."]}